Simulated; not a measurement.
{"formula": "Ca3Cu8Ga", "space_group": "R3m", "property": "Bader charges", "method": {"name": "r²SCAN, with Bader's analysis of the density", "program": "our DFT code", "known_error": "In our tests on over 100 crystals, our DFT code's and VASP's mean charges of an element differed by 0.01 e in the median, and by about 0.3 e at most, in perchlorates, where our DFT code's match a calculation with all the electrons."}, "notes": ["Sites are numbered by element in the order of the structure's list, and are given only where an element's atoms differ by 0.05 e or more.", "A Bader charge is not an oxidation state: in a salt it's usually smaller, and in an alloy it also counts how the atoms share the space.", "Our own script averages the atoms' charges, and gives any maximum of the density on a bond between two like atoms of a non-metal or metalloid to those atoms.", "Electrons between the atoms, as in an electride, count as an atom's unless the density has a maximum there."], "values": {"mean_charges_e": {"Ca": 1.29, "Cu": -0.45, "Ga": -0.26}, "charges_of_unlike_sites_e": {"Cu1": -0.29, "Cu2": -0.6, "Cu3": -0.49, "Cu4": -0.43}, "mean_basin_volumes_Å3": {"Ca": 12.9, "Cu": 16.5, "Ga": 19.7}}, "structure": {"cell": {"a": 5.1, "c": 25.346}, "sites": [["Ca", "3a", 0, 0, 0], ["Ca", "3a", 0, 0, 0.1291], ["Ca", "3a", 0, 0, 0.5148], ["Cu", "3a", 0, 0, 0.3177], ["Cu", "3a", 0, 0, 0.8185], ["Cu", "9b", 0.168, 0.832, 0.3996], ["Cu", "9b", 0.1686, 0.8314, 0.9031], ["Ga", "3a", 0, 0, 0.6358]], "relaxed_in": "r²SCAN", "starting_structure": "a calculated one from the Alexandria database"}, "ground_state": {"method": "r²SCAN", "program": "our DFT code", "energy_above_hull_meV_per_atom": 96, "magnetic_order": "none"}, "run_times": {"this_property": ["Our DFT code, r²SCAN single point with Bader charges (12 atoms, 500 k-points): 83 s on 4 vCPUs (Intel Xeon)."]}}